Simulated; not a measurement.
{"formula": "CsZn2(BO3)Cl2", "space_group": "R32", "property": "spin–orbit splittings at the band edges", "method": {"name": "r²SCAN with spin–orbit coupling", "program": "dft", "known_error": "In our tests on 11 semiconductors with no atom heavier than tellurium, r²SCAN's split-off energies were typically 5% under the measured ones (in Carrier and Wei, arXiv:cond-mat/0403409), while its gaps are usually too narrow, and its spin splittings have had only one test against measurement (Sakano et al., arXiv:1205.3005)."}, "notes": ["The bands, and so the gap, were made self-consistent with spin–orbit coupling, with no atom moved.", "Coordinates of k are in the reciprocal axes of the conventional cell.", "The remaining notes are on the crystal's structure and ground state.", "The gap in r²SCAN is typically 20 to 30% too narrow, by our tests."], "structure": {"cell": {"a": 4.992, "c": 28.923}, "sites": [["Cs", "3a", 0, 0, 0], ["Zn", "6c", 0, 0, 0.1905], ["B", "3b", 0, 0, 0.5], ["O", "9e", 0.2755, 0, 0.5], ["Cl", "6c", 0, 0, 0.2687]], "relaxed_in": "r²SCAN", "starting_structure": "a calculated one from the Open Quantum Materials Database"}, "values": {"r²SCAN_gap_without_the_coupling_eV": 4.4, "r²SCAN_gap_with_the_coupling_eV": 4.4, "valence_top_at": "near k = (0.33, 0.33, 0)", "conduction_bottom_at": "Γ", "valence_spin_splitting_meV": 0, "conduction_spin_splitting_meV": 0, "conduction_spin_splitting_coefficient_α_eV_Å": "under 0.05"}, "ground_state": {"method": "r²SCAN", "program": "dft", "energy_above_hull_meV_per_atom": 11, "magnetic_order": "none"}, "notes_on_the_results": {"notes": ["Without the coupling, neither edge is a threefold level that lies clear of the other bands, so no split-off energy is given.", "Spins at the valence edge: the band's two branches lie within 1 meV of each other. The edge is a valley away from the k-points at which time reversal makes them meet, so it has no linear coefficient.", "Spins at the conduction edge: the band's two branches lie within 1 meV of each other. Near Γ they have no splitting that is linear in k, or one with a coefficient under 0.05 eV Å."]}, "run_times": {"this_property": ["r²SCAN+SOC single point with band energies (9 atoms, 49 k-points, with a search for the band edges over many further k-points): 21 s on 16 vCPUs (AMD EPYC)."]}}